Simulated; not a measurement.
{"formula": "IrSe2", "space_group": "Pnma", "property": "the gap and the moments in a hybrid functional", "method": {"name": "a hybrid functional, starting from the crystal as relaxed in r²SCAN", "program": "dft", "settings": {"hybrid": "PBE0"}, "run_in": "PBE0", "as_run": ["The DFT code calculated the crystal as relaxed in r²SCAN, with no atom moved, in PBE0, which has 25% exact exchange at every range, with the rest of exchange and correlation from PBE."], "in_general": "Bands and any moments are made self-consistent in the hybrid from the ground state's magnetic order, with atoms held and without spin–orbit coupling. The less a crystal screens, the more exact exchange it needs. In our tests against 125 nonmagnetic solids' measured gaps, HSE06 was mostly nearer where PBE0 gave under 5 eV, which averaged 0.5 too wide. PBE0 was nearer above. Beyond 6.5 eV both fell short. The DFT code gives the levels and the moments, and our own scripts find the band edges among them."}, "notes": ["The DFT code calculated the crystal as relaxed in r²SCAN, with no atom moved, in PBE0, which has 25% exact exchange at every range, with the rest of exchange and correlation from PBE."], "values": {"band_gap_by_PBE0_in_eV": 1.34}, "structure": {"cell": {"a": 21.147, "b": 3.762, "c": 5.98}, "sites": [["Ir", "4c", 0.0764, 0.25, 0.0692], ["Ir", "4c", 0.3048, 0.25, 0.057], ["Se", "4c", 0.1223, 0.25, 0.4501], ["Se", "4c", 0.2617, 0.25, 0.6814], ["Se", "4c", 0.3614, 0.25, 0.4264], ["Se", "4c", 0.491, 0.25, 0.7236]], "relaxed_in": "r²SCAN", "starting_structure": "a measured one from the Crystallography Open Database"}, "notes_on_the_results": {"notes": ["Band gap (PBE0): 1.34 eV, indirect, from a point near k = (0, 0.14, 0) to the zone-boundary point k = (0, 0.5, 0.5). The least direct gap is 1.65 eV, at a point near k = (0, 0, 0.13). r²SCAN's own gap is 0.24 eV, and its least direct gap is 0.63 eV. Here k is in the reciprocal axes of the conventional cell."]}, "run_times": {"this_calculation": ["PBE0 single point (24 atoms, 42 k-points): 1.9 min on 32 vCPUs (Intel Xeon).", "PBE0 single point with band energies, 3 runs (24 atoms, 42 k-points): from 78 s (bands at 7 k-points) to 4.4 min (bands at 8 k-points) on 32 vCPUs, summing to 7.2 min.", "Together these used 4.8 vCPU-hours."]}}